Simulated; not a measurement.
{"formula": "NdSF", "space_group": "P4/nmm", "property": "orbital make-up of the electronic states", "method": {"name": "r²SCAN, with Löwdin's projections of the states", "program": "our DFT code", "known_error": "In our tests on 61 crystals, our DFT code and VASP agreed within 0.05 eV on a centre and 1 point on a share nine times in ten, but another choice of orbitals often changes a share by 10 to 60% of itself, and typically moves a centre by 0.1 eV, or by 0.3 for an early metal's d and 0.7 for a metal's p."}, "notes": ["Our DFT code projects the states on free atoms' orbitals, made orthogonal by Löwdin's method, and our own script averages over energy, so counts and shares are approximate.", "A shell's centre is the mean energy of the middle 80% of its filled states, over all its element's atoms, and its marks are the means around their 10% and 90% points. Its count includes its share of the bonds, so a formally empty shell has one too.", "What a shell has below the lowest energy that is counted, as in the 2s bands of N, O and F, is left out, so its count can be short.", "Energies are from the valence-band top, and states are counted down to −12 eV. A shell may have gaps between its marks, so its centre is a mean and needn't be a level. Weight in a distant band can pull a mark far out, and the centre too.", "The shares of the highest filled and the lowest empty state are means over any states that are degenerate with them. Those within 0.3 eV can differ, since a flatter band nearby can outweigh that state.", "The rest of the states lies in shells that aren't named, such as most elements' outer s, or in no orbital, as between the atoms. Most metals' empty p shells aren't projected on, so their neighbours' counts and shares take in part of that weight.", "The d shell of Nd is wide enough to take in part of the neighbours' states, so its weight in the filled states can be too high.", "The remaining notes are on the crystal's structure and ground state.", "Nd is calculated as trivalent, with its 4f electrons held in the core, so their moment and levels are left out. Its PAW file is pslibrary's, regenerated with an added f projector that was set by agreement with VASP.", "The gap in r²SCAN is typically 20 to 30% too narrow, by our tests."], "values": {"filled_shells": {"Nd 5d": {"electrons_per_atom": 1.5, "centre_eV": -3.6, "lower_mark_eV": -9.9, "upper_mark_eV": -0.9}, "S 3p": {"electrons_per_atom": 4.7, "centre_eV": -1.58, "lower_mark_eV": -2.8, "upper_mark_eV": -0.5}, "F 2p": {"electrons_per_atom": 5.6, "centre_eV": -5.5, "lower_mark_eV": -6.2, "upper_mark_eV": -4.5}}, "shares_within_0.3_eV_of_the_valence_band_top_percent": {"S 3p": 88, "Nd 5d": 5, "F 2p": 3, "the rest": 4}, "shares_within_0.3_eV_of_the_conduction_band_bottom_percent": {"Nd 5d": 88, "S 3p": 2, "the rest": 10}, "shares_of_the_highest_filled_state_percent": {"S 3p": 94, "Nd 5d": 2, "F 2p": 1, "the rest": 2}, "shares_of_the_lowest_empty_state_percent": {"Nd 5d": 90, "the rest": 10}}, "structure": {"origin_choice": 2, "cell": {"a": 3.946, "c": 6.935}, "sites": [["Nd", "2c", 0.25, 0.25, 0.2281], ["S", "2c", 0.25, 0.25, 0.6487], ["F", "2a", 0.75, 0.25, 0]], "relaxed_in": "r²SCAN", "starting_structure": "a measured one from the Crystallography Open Database"}, "ground_state": {"method": "r²SCAN", "program": "our DFT code", "energy_above_hull_meV_per_atom": 0, "magnetic_order_without_4f_moments": "none"}, "run_times": {"this_property": ["Our DFT code, r²SCAN single point with density of states (6 atoms, 196 k-points, 1,568-point k-mesh for the density of states): 12 s on 4 vCPUs (AMD EPYC)."]}}